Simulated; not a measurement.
{"property": "capture of carriers at a defect's level", "host": "silicon", "formula": "Si", "space_group": "Fd-3m", "defect": "Se on a site of Si next to Sn on a site of Si", "symbol": "Se_Si–Sn_Si", "level": "(+2/+1)", "series": ["Capture at the levels of Se_Si–Sn_Si in silicon", "Capture at the (+2/+1) level of Se_Si in silicon, alone and with a neighbouring defect", "Capture at the (+2/+1) level of Sn_Si in silicon, alone and with a neighbouring defect"], "method": "Every value is calculated by DFT, and not measured, in our plane-wave PAW DFT code. Each is under its method's name: the screened hybrid HSE06; DD-r²SCAN, which is r²SCAN with a share of 1/ε∞ = 0.089 of unscreened exact exchange; the middle-range hybrid HISS; or plain r²SCAN, whose gap is too narrow. The cell has 216 sites, on r²SCAN's lattice, with a shifted 2×2×2 k-mesh and smooth cutoffs centred on 300 eV (HSE06 and HISS) and 450 eV (DD-r²SCAN and r²SCAN). Each charge's start came from a search of many sites, shapes and spins in r²SCAN and HSE06, on an earlier build. HSE06 relaxed those starts. To find two states that a downhill path joins, one charge's structure is then given the other charge and relaxed. Each method relaxed both states at those spins, and followed each along the line through the minima, with closed shells kept unpolarised. Lower electronic states were searched for at both minima's structures, and not at the other points. The points take a looser SCF tolerance than the default, which moved a test's energy by under 0.2 meV. Where the carrier leaves its orbital on the defect, the difference of the two curves is extended as a straight line. Levels have Kumagai and Oba's correction (Phys. Rev. B 89, 195205), and count from that method's own band edges. Cross-sections follow Alkauskas, Yan and Van de Walle (Phys. Rev. B 90, 075202), on each method's anharmonic curves. All take HSE06's electron–phonon coupling with the bands within 26 meV of the edge, uncorrected for the cell's charge, and a point charge's Sommerfeld factor at HSE06's harmonic mean mass. That analysis is by our own code. There is no spin–orbit coupling, dispersion term, vibrational entropy or narrowing of the gap by vibrations.", "lab_check": {"result": "This kind missed most of the marks that were set before it was compared with measurements. Only its levels passed. The figures are HSE06's, mostly for Si, Ge and GaN, and no gate oxide or silicon nitride was checked.", "levels": "Passed in HSE06 and DD-r²SCAN, and missed in the other two. 55 of 57 were found, and missed by 0.13 eV on average (10% of the gap), and by up to 0.67. DD-r²SCAN's missed by 0.13, HISS's by 0.18 and r²SCAN's by 0.28. Differences within a host missed by 0.14 eV, which is 90% of their mean size, though those over 0.2 eV had the right sign in 93% of pairs. The only three in oxides (Ga₂O₃ and ZnO) were all about 0.4 eV too shallow (34 to 71% of their depth). HSE06's gaps of GaN and AlN are 8% too narrow, and the other hybrids' 5 to 16% too wide. Oxides' gaps may be further off.", "relaxation_energies": "Missed. 20 were too large by 0.17 eV on average (53% of the measured mean), as an offset and not a factor, and the other hybrids' were larger still. In GaN about 0.07 eV of that comes from how the measured ones are defined. Changes within a host were good to 28%, and those over 0.1 eV had the right sign in 96% of pairs. Ten phonon energies were 37% too low, largely as they leave out the ions beyond the cell.", "light": "Missed. All 16 energies were too low, by 0.45 eV on average (17%; DD-r²SCAN's missed by 12% and HISS's by 11%) and by up to 1.3 in ZnO, though changes over 0.2 eV within a host all had the right sign. Ten widths in GaN were within 11% on average, but their order was unreliable.", "cross_sections": "Missed badly. 30 of 44 got a value. The 16 that release under three times their relaxation energy were off by a median factor of 10, and by up to 10⁵. The other 14 were off by a median factor of about 6,000, and by up to 10¹⁰ or more, nearly all too low, as were all 7 at attractive centres.", "barriers": "Missed. The cross-sections' own had a value for only 11, which missed by 0.02 eV on average, or as much as their size. Of the 16 classical barriers on the curves, 8 were under 0.1 eV, and the rest were 0.12 to 2.3 eV. So a high barrier or a small cross-section here doesn't show that the real capture is slow."}, "known_error": "A random sample, of 69 levels of 25 defects, was repeated in HSE06 in a cell about twice as large, at one k-point. In gaps over 2 eV the levels moved by 0.3% of the gap on average, the relaxation energies by 1.5% of their mean and the barriers by 5% of theirs. In narrower gaps those were 1.3%, 7% and 27%, the last mostly in a few cases. Cross-sections typically moved under twofold, but at worst by over 10⁵ (in Ge). By the later, fuller set of those repeats, about one in nine distances between the minima, and one in seven Huang–Rhys factors, moved by 10% or more. Searching 26 crossings in all coordinates changed their barriers by about 20% of their mean, and lowered 5 by over 0.1 eV. In a small cell, VASP's HSE06 repeated 172 sums of the two relaxation energies to 0.3% of their mean in the wider gaps, and to 0.5% in the narrower. In one more it ended in another electronic state, and was 55% higher. A barrier that rests on an extended curve is rough. Searching 61 defects again, with three times the random moves, found a lower state at 7 of their 183 stable charges (4%).", "definitions": "Q is the mass-weighted distance along the straight line from the higher charge's minimum (x = 0) to the lower's (x = 1). A charge's relaxation energy is its energy at the other's structure above its own minimum. Its phonon energy is from the cell's curvature along Q about that minimum, and its Huang–Rhys factor counts the phonons in its relaxation. A barrier on the curves is the least classical energy at which the two states meet, with the carrier at its band's edge. Tunnelling or a crossing off the line can make a real activation energy far lower, and a repulsive centre's field adds to it. Marcus's is (released − λ)²/4λ, for the mean relaxation energy λ, where the two are within twofold. A capture is inverted if it releases more than the final charge's relaxation energy. Light's energies are vertical ones, between the level and that band's edge. They're given where they lie in the gap and both charges keep the carrier on the defect, and don't show that it glows. A width is at half height, for a Gaussian. It takes one vibration along the line for all those in the cell, and so is narrower than they would give wherever soft and stiff ones both take part. A cross-section is for direct capture by many phonons alone, into one final structure, and is the coefficient over √(3kT/m), with the density-of-states mass. It leaves out capture through excited or hydrogen-like states, other vibrations, Auger capture and light, so a real one can be far larger. The carrier is taken to be in its band, though many oxides trap holes by themselves. A host's atom between the sites, with an empty site beside it, has sometimes just swung aside by about 1 Å, with its bonds whole. A small v is a vacancy.", "notes_with_values_in_HSE06_unless_they_name_another_method": ["Some of these results are doubtful; see the notes after them."], "band_gap_eV": {"HSE06": 1.14, "DD-r²SCAN": 1.15, "HISS": 1.42, "r²SCAN": 0.77}, "level_above_valence_band_eV": {"HSE06": 0.6, "DD-r²SCAN": 0.53, "HISS": 0.86, "r²SCAN": 0.28}, "distance_between_the_minima_u½Å": {"HSE06": 0.73, "DD-r²SCAN": 0.83, "HISS": 0.71, "r²SCAN": 0.73}, "longest_move_of_an_atom_Å": {"HSE06": 0.04, "DD-r²SCAN": 0.05, "HISS": 0.04, "r²SCAN": 0.04}, "states": [{"charge": 2, "net_spin_μB": 0, "structure_in_HSE06": "One Se lies on a 4-fold site of Si, with 3 Si at 2.47 Å and 1 Sn at 2.73 Å. One Sn lies on a 4-fold site of Si, with 3 Si at 2.53 Å and 1 Se at 2.73 Å. Those two atoms are 2.73 Å apart.", "relaxation_energy_eV": {"HSE06": 0.04, "DD-r²SCAN": 0.04, "HISS": 0.04, "r²SCAN": 0.03}, "phonon_energy_meV": {"HSE06": 24, "DD-r²SCAN": 22, "HISS": 25, "r²SCAN": 23}, "Huang_Rhys_factor": {"HSE06": 1.5, "DD-r²SCAN": 1.8, "HISS": 1.5, "r²SCAN": 1.5}}, {"charge": 1, "net_spin_μB": 1, "structure_in_HSE06": "One Se lies on a 4-fold site of Si, with 3 Si at 2.50 to 2.51 Å and 1 Sn at 2.72 Å. One Sn lies on a 4-fold site of Si, with 3 Si at 2.52 Å and 1 Se at 2.72 Å. Those two atoms are 2.72 Å apart.", "relaxation_energy_eV": {"HSE06": 0.03, "DD-r²SCAN": 0.04, "HISS": 0.03, "r²SCAN": 0.03}, "phonon_energy_meV": {"HSE06": 22, "DD-r²SCAN": 21, "HISS": 24, "r²SCAN": 22}, "Huang_Rhys_factor": {"HSE06": 1.4, "DD-r²SCAN": 1.7, "HISS": 1.4, "r²SCAN": 1.4}}], "electron_capture": {"reaction": "Se_Si–Sn_Si(+2) + e⁻ → Se_Si–Sn_Si(+1)", "centre": "attractive", "energy_released_eV": {"HSE06": 0.54, "DD-r²SCAN": 0.62, "HISS": 0.56, "r²SCAN": 0.49}, "barrier_rests_on_an_extended_curve_in": "HSE06 and r²SCAN", "barrier_on_the_curves_eV": {"HSE06": "over 2.5", "DD-r²SCAN": "not found, as the level stops moving", "HISS": "not found, as the level stops moving", "r²SCAN": "over 2.5"}, "Marcus's_barrier_eV": {"HSE06": 1.86, "DD-r²SCAN": 2.17, "HISS": 1.88, "r²SCAN": 1.65}, "emitted_light_eV": {"HSE06": 0.5, "DD-r²SCAN": 0.58, "HISS": 0.52, "r²SCAN": 0.46}, "its_width_at_0_K_eV": {"HSE06": 0.06, "DD-r²SCAN": 0.06, "HISS": 0.06, "r²SCAN": 0.06}, "absorbed_light_that_frees_the_carrier_eV": {"HSE06": 0.57, "DD-r²SCAN": 0.66, "HISS": 0.59, "r²SCAN": 0.53}, "doubts_on_the_cross_section": "In HSE06 the capture releases over three times its relaxation energy, where one vibration gives far too little, and other routes usually take over. An attractive centre often captures much faster through its hydrogen-like states.", "direct_multiphonon_cross_section_at_300_K_cm²": {"HSE06": "under 1e-24", "r²SCAN": "under 1e-24"}, "in_HSE06": {"coupling_eV_per_u½Å": 0.036, "coupling_taken_at": "Se_Si–Sn_Si(+1)", "Sommerfeld_factor_at_300_K": 15.0}}, "hole_capture": {"reaction": "Se_Si–Sn_Si(+1) + h⁺ → Se_Si–Sn_Si(+2)", "centre": "repulsive", "energy_released_eV": {"HSE06": 0.6, "DD-r²SCAN": 0.53, "HISS": 0.86, "r²SCAN": 0.28}, "barrier_on_the_curves_eV": {"HSE06": 2.02, "DD-r²SCAN": 1.38, "HISS": "over 2.5", "r²SCAN": 0.38}, "Marcus's_barrier_eV": {"HSE06": 2.39, "DD-r²SCAN": 1.59, "HISS": "over 2.5", "r²SCAN": 0.49}, "emitted_light_eV": {"HSE06": 0.57, "DD-r²SCAN": 0.49, "HISS": 0.82, "r²SCAN": 0.25}, "its_width_at_0_K_eV": {"HSE06": 0.07, "DD-r²SCAN": 0.07, "HISS": 0.07, "r²SCAN": 0.07}, "absorbed_light_that_frees_the_carrier_eV": {"HSE06": 0.63, "DD-r²SCAN": 0.57, "HISS": 0.9, "r²SCAN": 0.31}, "doubts_on_the_cross_section": "In HSE06 the capture releases over three times its relaxation energy, where one vibration gives far too little, and other routes usually take over.", "direct_multiphonon_cross_section_at_300_K_cm²": {"HSE06": "under 1e-24", "DD-r²SCAN": "under 1e-24", "HISS": "under 1e-24", "r²SCAN": 2.1e-21}, "in_HSE06": {"coupling_eV_per_u½Å": 0.0021, "coupling_taken_at": "Se_Si–Sn_Si(+2)", "Sommerfeld_factor_at_300_K": 0.042}}, "agreement_between_methods": {"the_level_lies": {"in the gap's upper half": "HSE06 and HISS", "in the gap's lower half": "DD-r²SCAN and r²SCAN"}, "the_lower_barrier_on_the_curves_is": {"the hole's": "HSE06 and r²SCAN"}, "the_electron's_capture_is": {"inverted": "HSE06, DD-r²SCAN, HISS and r²SCAN"}, "the_hole's_capture_is": {"inverted": "HSE06, DD-r²SCAN, HISS and r²SCAN"}, "range_of_λ_among_the_hybrids_as_percent_of_its_mean": 13}, "atoms_in_HSE06": {"orbital_that_takes_the_carrier": "By Löwdin's projections at x = 0.5 and one k-point, which can make like atoms differ, it has 13% on Si3 (mostly p), 13% on Si1 (mostly p), 11% on Si2 (mostly p), 9% on Se1 (mostly s) and 9% on Sn1 (mostly p), and 16% on the half of the atoms that is furthest from the defect.", "bonds_and_near_distances_that_change_most_Å_from_+2_to_+1": ["Si3–Se1 2.474 → 2.506", "Si2–Se1 2.474 → 2.505", "Si1–Se1 2.474 → 2.504", "Si3–Si9 2.359 → 2.341", "Si3–Si8 2.359 → 2.341", "Si7–Si2 2.359 → 2.341"], "columns": "atom | place at x = 0, in Å from the defect's middle | move to x = 1, in Å | moments at x = 0 and 1, in μB", "nearest_atoms": ["Se1 | -0.79 -0.79 0.79 | -0.01 -0.01 0.01 | 0.00 0.05", "Sn1 | 0.79 0.79 -0.79 | -0.02 -0.02 0.02 | 0.00 0.06", "Si1 | -2.17 -2.16 -0.74 | -0.01 -0.01 -0.04 | 0.00 0.10", "Si2 | 0.74 -2.17 2.17 | 0.04 -0.01 0.01 | 0.00 0.10", "Si3 | -2.17 0.74 2.17 | -0.01 0.04 0.01 | 0.00 0.11", "Si4 | 2.15 -0.85 -2.15 | -0.01 0.01 0.01 | 0.00 0.01", "Si5 | 2.15 2.15 0.85 | -0.01 -0.01 -0.01 | 0.00 0.01", "Si6 | -0.85 2.15 -2.15 | 0.01 -0.01 0.01 | 0.00 0.01", "Si7 | 2.04 -3.44 0.67 | 0.01 0.00 0.01 | 0.00 0.02", "Si8 | -0.67 2.04 3.44 | -0.01 0.01 0.00 | 0.00 0.02", "Si9 | -3.44 2.04 0.67 | 0.00 0.01 0.01 | 0.00 0.02"]}, "curves_in_HSE06": {"columns": "x | Q in u½Å | the cell's energy in eV above its own minimum, of Se_Si–Sn_Si(+2) | of Se_Si–Sn_Si(+1). Brackets mark a point that the curve leaves out, as one charge's electrons are changing their state there or before it, and a dash one that wasn't obtained.", "points": ["-8.28 | -6.05 | 2.604 | –", "-6.12 | -4.47 | 1.405 | (1.626)", "-4.05 | -2.96 | 0.606 | 0.808", "-1.98 | -1.44 | 0.142 | 0.281", "0.00 | 0.00 | 0.000 | 0.032", "0.25 | 0.18 | 0.002 | 0.018", "0.50 | 0.37 | 0.009 | 0.008", "0.75 | 0.55 | 0.020 | 0.002", "1.00 | 0.73 | 0.036 | 0.000", "3.08 | 2.25 | 0.332 | 0.141", "5.28 | 3.86 | 0.960 | 0.602", "7.52 | 5.49 | 1.915 | 1.398", "9.89 | 7.23 | 3.260 | 2.595"]}, "host_crystal": {"primitive_cell_Å": ["0.0000 2.7221 -2.7221", "-2.7221 -2.7221 0.0000", "0.0000 2.7221 2.7221"], "supercell_matrix": [[-3, -6, -3], [-3, 0, 3], [-3, 0, -3]], "nearest_image_Å": 16.3, "means_over_directions_in_HSE06": {"optical_permittivity": 11.22, "static_permittivity": 11.2}, "masses_of_one_band_and_valley_in_HSE06": {"electron": {"density_of_states": 0.32, "harmonic_mean": 0.26}, "hole": {"density_of_states": 0.57, "harmonic_mean": 0.22}}}, "notes_on_the_results": {"notes_with_values_in_HSE06_unless_they_name_another_method": ["In DD-r²SCAN and HISS the level stops moving along the line before it reaches the conduction band. An excited state, which an extended curve may follow, or other motions could still take it there, so this doesn't show that electrons are captured slowly."]}, "run_times": ["HSE06 relaxation and search for lower electronic states in our DFT code, 3 runs (216 atoms): 28 to 43 s each on one H100.", "HSE06 in our DFT code: both charges' relaxations, the points of both curves, and the searches for lower electronic states (216 atoms): 284 s on one H100.", "HSE06 relaxation of the perfect supercell, and band edges in the primitive cell, in our DFT code (216 atoms): 23 s on one H200.", "HSE06 electron–phonon couplings with the band edges in our DFT code (216 atoms): 235 s on one H100.", "DD-r²SCAN in our DFT code: both charges' relaxations, the points of both curves, and the searches for lower electronic states (216 atoms): 678 s on one H100.", "DD-r²SCAN relaxation of the perfect supercell, and band edges in the primitive cell, in our DFT code (216 atoms): 22 s on one H200.", "HISS in our DFT code: both charges' relaxations, the points of both curves, and the searches for lower electronic states (216 atoms): 299 s on one H100.", "HISS relaxation of the perfect supercell, and band edges in the primitive cell, in our DFT code (216 atoms): 29 s on one H100.", "r²SCAN in our DFT code: both charges' relaxations, the points of both curves, and the searches for lower electronic states (216 atoms): 3,688 s on 32 vCPUs (AMD EPYC 9755).", "r²SCAN relaxation of the perfect supercell, and band edges in the primitive cell, in our DFT code (216 atoms): 46 s on 32 vCPUs (AMD EPYC)."]}